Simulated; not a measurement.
{"fragment": "SiBr", "formula": "SiBr", "face": "Mo₃Si(110)", "about": "Part of a network of reactions for the thermal atomic layer deposition of Mo3Si on itself. The slab was cut from the crystal at rev-vdW-DF2's lattice (a = 4.891 Å), and is 6.7 Å thick, with its lowest 44% of atoms held and Si outermost. In rev-vdW-DF2 it had the lowest surface energy of 15 endings of 5 low-index faces that aren't polar, each in its smallest cell, at chemical potentials midway between those of the film's equilibria with its two neighbouring solids. In rev-vdW-DF2's tests of this slab with Cl, CO and an adatom, a finer k-mesh than the energies' moved an energy of adsorption by up to 0.008 eV (0.5%), a wider cell (where the site was the same) by 0.005 eV (0.3%), and more held layers by 0.05 eV (3.1%), where the percentages are of those energies' mean size.", "method": "Plane-wave PAW DFT. rev-vdW-DF2 made the structures and vibrations, from starts that learned potentials proposed, and r²SCAN+rVV10, optB88-vdW and RPBE are single points on those structures. optB88-vdW is close kin to rev-vdW-DF2, so their agreement shows little, and RPBE has no dispersion, so it binds large fragments too weakly. A star marks what is adsorbed. Each fragment is alone in its cell on a clean face, where a film that grows is crowded and rough. Energies are electronic, with no zero-point energy unless they say so. The slab is Mo48Si24, with its lowest 32 atoms held, in a cell of 1.35 nm² by 22.5 Å, with a dipole correction. Its k-mesh is 2×2 shifted for structures and 3×3 shifted for energies, which are extrapolated from a Gaussian smearing of 0.2 eV. Each energy had a search for lower electronic states. rev-vdW-DF2's also tested for a magnet, and the other methods have spin only where it found one. Free molecules and solids were relaxed in rev-vdW-DF2 too, in cells and meshes of their own, and each method has one cutoff for them and the slab. Atoms count as bonded within 1.22 times the sum of their covalent radii plus 0.1 Å, and hollows of different stacking aren't told apart. Wavenumbers are with the slab held still, so by the reduced mass the stretch of a bond to one of its atoms is too low, by up to about half where that atom is much the lighter.", "search": "The learned potential PET-MAD relaxed 40 starts, which were made by docking it at random sites. It then tried 16 changes to the lowest. Another learned potential relaxed 48 more starts. DFT relaxed 2 of the proposed structures.", "known_errors": ["Against 9 binding energies of H, O and small molecules on Ru, Rh and Ir, derived from measurements, the mean absolute error was 0.33 eV (29% of the mean size) in rev-vdW-DF2, 0.49 (43%) in r²SCAN+rVV10, 0.33 (29%) in optB88-vdW and 0.29 (25%) in RPBE. In rev-vdW-DF2, all of them were too strong. RPBE's error is mostly that of NH₃ and two alkanes, which it binds too weakly or not at all. In rev-vdW-DF2, 7 differences between them of over 0.2 eV (0.61 on average) were 25% off, and 100% had the right sign. So rev-vdW-DF2 missed our pass mark (0.2 eV and 25%, with differences under 50% off and 85% right in sign). Trends between faces are barely tested. No measured case had a halogen, a precursor or a large ligand, or was on Mo or a compound.", "A random 75 early fragments were searched again, about three times as hard and from another seed. In rev-vdW-DF2 that found a state over 0.1 eV lower (3% of a mean formation energy) in 6 of them, by at most 0.8 eV. The larger ones among them had had about 50 to 65 starts on PET-MAD, where later ones have 112."], "first_starts_that_became_something_else_on_PET-MAD": {"Br* + Si*": 8}, "formation_energy_eV": {"reaction": "SiH4(g) + HBr(g) → SiBr* + 2.5 H2(g)", "rev-vdW-DF2": -1.57, "r²SCAN+rVV10": -1.59, "optB88-vdW": -1.49, "RPBE": -1.15, "range": "0.44 eV, 30% of their mean size (0.10 eV without RPBE)", "signs": "agree"}, "in_rev-vdW-DF2": {"bonded": "Si to 2 Mo and 2 Si", "bonds_to_the_slab_Å": {"Si1–Si(s)": [2.49, 2.49], "Si1–Mo(s)": [2.5, 2.5]}, "own_bonds_Å": {"Si1–Br2": 2.24}, "bader_charge_e": -0.21, "bader_charges_e": {"Si1": 0.42, "Br2": -0.63}, "work_function_eV": {"clean": 4.7, "with_it": 4.89}, "d_band_centre_of_the_bonded_atoms_when_clean_eV": -0.28, "largest_move_of_a_slab_atom_Å": 0.11, "wavenumbers_cm-1": "33 35 137 193 208 491", "poses_and_their_eV_above_it_on_the_structures_mesh": [["Si to 2 Mo and 2 Si", 0.0], ["Si to 3 Mo and 3 Si", 0.19]], "structure_Å": "Si1 0.00 0.00 1.35; Br2 0.00 0.00 3.59; Mo(s) 0.40 -1.57 -0.56; Mo(s) -0.40 1.57 -0.56; Si(s) -2.00 -0.65 0.02; Si(s) 2.00 0.65 0.02"}, "run_times": ["a search for a fragment's poses with the learned potential PET-MAD (74 atoms): 130 s on 16 vCPUs (AMD EPYC).", "relaxations with a learned potential, and not DFT (74 atoms): 7 s on one shared H100.", "rev-vdW-DF2 relaxation of a slab, 3 runs (72 to 74 atoms): 31 to 83 s each on 16 vCPUs (AMD EPYC).", "rev-vdW-DF2 single point on a slab, with a search for lower electronic states, 3 runs (72 to 74 atoms): 19 to 329 s each on 16 vCPUs (AMD EPYC).", "r²SCAN+rVV10 single point on a slab, with a search for lower electronic states, 2 runs (72 to 74 atoms): 95 to 163 s each on 16 vCPUs (AMD EPYC).", "optB88-vdW single point on a slab, with a search for lower electronic states, 2 runs (72 to 74 atoms): 30 to 78 s each on 16 vCPUs (AMD EPYC).", "RPBE single point on a slab, with a search for lower electronic states, 2 runs (72 to 74 atoms): 39 to 50 s each on 16 vCPUs (AMD EPYC).", "rev-vdW-DF2 force constants of an adsorbate by finite differences in the DFT code (74 atoms): 186 s on 16 vCPUs (AMD EPYC)."]}